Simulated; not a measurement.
{"formula": "Mn2FePd5", "space_group": "I4/mmm", "property": "electric field gradients and quadrupole couplings", "method": {"name": "r²SCAN", "program": "our DFT code", "known_error": "In our tests on 74 crystals, none a known magnet or with a U, 83 quadrupole couplings lay typically 10% from the measured ones, but small ones can be far off, and in four salts with nearly degenerate d orbitals Fe's Mössbauer splittings were mostly 1.6 to 3 times too large."}, "notes": ["The gradients are for atoms at rest. Vzz is the tensor's principal value of largest size. A coupling is the size of eQVzz/h, for the isotope's tabulated quadrupole moment Q (Stone, IAEA, INDC(NDS)-0833, 2021). A site's number counts its element's sites in the structure's order.", "The gradients are those of the magnetic state, whose order, uneven filling of the orbitals or slight distortion can give a site a gradient or an asymmetry that the structure's symmetry forbids. Where it makes a site's atoms differ, the largest is given. An NQR line leaves out the hyperfine field of that order, which would split it.", "The remaining notes are on the crystal's structure and ground state.", "r²SCAN puts the magnetic metals Cr, Fe and Co too low in energy beside many of their compounds, so one that has been made can seem unstable, most of all where that element is among its competing phases.", "r²SCAN can give a metal moments that are too large, or that the real one lacks, and can choose the wrong order."], "caution": "Some of these results are doubtful; see the notes after them.", "structure": {"cell": {"a": 5.643, "c": 7.335}, "sites": [["Mn", "4c", 0, 0.5, 0], ["Fe", "2a", 0, 0, 0], ["Pd", "2b", 0, 0, 0.5], ["Pd", "8f", 0.25, 0.25, 0.25]], "relaxed_in": "r²SCAN", "starting_structure": "a calculated one from the Alexandria database"}, "values": {"sites": {"Mn": {"Vzz_1e21_V_per_m2": 1.45, "asymmetry": 0.03, "Vzz_axis": "at right angles to c (towards a neighbouring Fe)", "isotope": "55Mn", "quadrupole_coupling_size_MHz": 11.6, "highest_NQR_line_MHz": 3.47}, "Fe": {"Vzz_1e21_V_per_m2": -4.01, "asymmetry": 0.0}, "Pd1": {"Vzz_1e21_V_per_m2": -2.33, "asymmetry": 0.0, "isotope": "105Pd", "quadrupole_coupling_size_MHz": 37.2, "highest_NQR_line_MHz": 11.2}, "Pd2": {"Vzz_1e21_V_per_m2": 5.82, "asymmetry": 0.85, "isotope": "105Pd", "quadrupole_coupling_size_MHz": 92.9, "highest_NQR_line_MHz": 25.2}}}, "ground_state": {"method": "r²SCAN", "program": "our DFT code", "energy_above_hull_meV_per_atom": 61, "magnetic_order": "ferrimagnetic"}, "notes_on_the_results": {"notes": ["Among the atoms of Mn, Vzz lies along 2 different directions.", "By Löwdin's projections, Mn's d orbitals hold 5.44 electrons, and dxy + dx²−y² − (dxz + dyz)/2 − dz² is +0.03, with z along the axis of Vzz. These counts move charge from anions to cations, so they compare only between sites with like neighbours, and to about 0.03 electron. A positive imbalance makes Vzz more positive, but uneven p orbitals, which aren't counted, often outweigh it.", "The gradient at Pd1 and Pd2 is what is left of large parts that cancel. In our repeats of gradients over 0.3 × 10²¹ V/m² that passed our other checks, our DFT code's and VASP's sizes differed by over a quarter at 3 of 36 sites of Pd and 12 of 55 of Pt.", "At Fe, Pd1 and Pd2, a coarser mesh of k-points may change the gradient by up to a quarter, or by 0.04 × 10²¹ V/m² where it is small.", "Where the asymmetry is near 1, Vzz's sign and axis say little."]}, "run_times": {"this_property": ["Our DFT code, r²SCAN single point with electric field gradients, 2 runs (8 atoms, spin-polarised): 35 s (1,536 k-points) and 60 s (15×15×15 k-mesh) on 16 vCPUs (AMD EPYC).", "Our DFT code, r²SCAN single point (8 atoms, 9×9×9 k-mesh, spin-polarised): 71 s on 4 vCPUs (AMD EPYC).", "Together these used 30 vCPU-minutes."]}}